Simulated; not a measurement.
{"series": "A free film of a compound in the phase monoclinic (P2₁/c) with (001) faces, 6 layers of cations thick, at its crystal's own lattice, with 2 × (H2O taken up) on each face of the cell", "what_changes": "the compound", "about": "These values are gathered from the members' own records, and the series may have further members that aren't given here. A pair of members is compared in the methods that have both. The methods disagree on it if two put it in opposite orders, each by more than any stated margin, and it's otherwise too close to tell if one is within that margin. Signs are counted likewise. A percentage is null where the mean size is within the margin. Agreement between methods doesn't show that they're right.", "quantities": [{"quantity": "the mean surface energy of its two faces, against free H2O at 0 K, in J/m²", "methods_and_checks": ["Single points, in VASP unless another code is named, on r²SCAN+rVV10 structures that the learned potential PET-MAD searched, at 0 K with static nuclei. One-shot HSE06 is HSE06's energy and levels on r²SCAN+rVV10's orbitals, without self-consistency. r²SCAN+rVV10's adsorption energies of water, with no vibrations, against 10 heats measured on oxides' powders: 39% off on average (our mark is 25%), and 10 are too large in size; the changes between them are 59% off (mark 50%), and 26 of 33 go the right way. This missed our marks. r²SCAN+rVV10's adsorption energies of water and ammonia, with no vibrations, against 6 from thermal desorption off single faces of TiO2 and MgO: 24% off on average (our mark is 25%), and 5 are too large in size; the changes between them are 40% off (mark 50%), and 6 of 6 go the right way. This met our marks. r²SCAN+rVV10's surface energies with water, against 7 measured on powders: 62% off on average (our mark is 25%), and 0 are too large in size; the changes between them are 92% off (mark 50%), and 13 of 17 go the right way. This missed our marks. A search with twice the effort, from another seed, found a lower form, by over 0.02 J/m², in 3 of 34 films with an ending or moved ions that keep their phase. The largest gain was 0.09 J/m², or 8% of their mean surface energy. The records give the forms so found, but a film with no such start may have missed as much."], "members": [{"member": "HfO2", "r²SCAN+rVV10": -0.036, "r²SCAN": -0.083, "PBEsol": -0.141, "LDA": -0.407, "one-shot HSE06": 0.038, "HSE06": 0.032}, {"member": "ZrO2", "r²SCAN+rVV10": -0.052, "r²SCAN": -0.093, "PBEsol": -0.137, "LDA": -0.388, "one-shot HSE06": 0.026, "HSE06": 0.021}, {"member": "Hf0.5Zr0.5O2", "r²SCAN+rVV10": -0.046, "r²SCAN": -0.09, "PBEsol": -0.14, "LDA": -0.398, "one-shot HSE06": 0.03, "HSE06": 0.024}], "agreement": {"margin": 0.02, "all methods": {"on_each_member's_sign": {"agree": 0, "disagree": 3}, "on_each_pair's_order": {"agree": 0, "disagree": 0, "too_close_to_tell": 3}}, "r²SCAN against r²SCAN+rVV10": {"on_each_member's_sign": {"agree": 3, "disagree": 0}, "on_each_pair's_order": {"agree": 0, "disagree": 0, "too_close_to_tell": 3}, "mean_difference": -0.044, "mean_absolute_difference_as_percent_of_the_mean_size": 98.5, "mean_absolute_difference_in_changes_between_members_as_percent_of_their_mean_size": null}, "PBEsol against r²SCAN+rVV10": {"on_each_member's_sign": {"agree": 3, "disagree": 0}, "on_each_pair's_order": {"agree": 0, "disagree": 0, "too_close_to_tell": 3}, "mean_difference": -0.0947, "mean_absolute_difference_as_percent_of_the_mean_size": 211.9, "mean_absolute_difference_in_changes_between_members_as_percent_of_their_mean_size": null}, "LDA against r²SCAN+rVV10": {"on_each_member's_sign": {"agree": 3, "disagree": 0}, "on_each_pair's_order": {"agree": 0, "disagree": 0, "too_close_to_tell": 3}, "mean_difference": -0.353, "mean_absolute_difference_as_percent_of_the_mean_size": 790.3, "mean_absolute_difference_in_changes_between_members_as_percent_of_their_mean_size": null}, "one-shot HSE06 against r²SCAN+rVV10": {"on_each_member's_sign": {"agree": 0, "disagree": 3}, "on_each_pair's_order": {"agree": 0, "disagree": 0, "too_close_to_tell": 3}, "mean_difference": 0.076, "mean_absolute_difference_as_percent_of_the_mean_size": 170.1, "mean_absolute_difference_in_changes_between_members_as_percent_of_their_mean_size": null}, "HSE06 against r²SCAN+rVV10": {"on_each_member's_sign": {"agree": 0, "disagree": 3}, "on_each_pair's_order": {"agree": 0, "disagree": 0, "too_close_to_tell": 3}, "mean_difference": 0.0703, "mean_absolute_difference_as_percent_of_the_mean_size": 157.5, "mean_absolute_difference_in_changes_between_members_as_percent_of_their_mean_size": null}}}, {"quantity": "the film's energy over the compound's usual crystal, against free H2O at 0 K, in meV per cation", "methods_and_checks": ["Single points, in VASP unless another code is named, on r²SCAN+rVV10 structures that the learned potential PET-MAD searched, at 0 K with static nuclei. One-shot HSE06 is HSE06's energy and levels on r²SCAN+rVV10's orbitals, without self-consistency. r²SCAN+rVV10's adsorption energies of water, with no vibrations, against 10 heats measured on oxides' powders: 39% off on average (our mark is 25%), and 10 are too large in size; the changes between them are 59% off (mark 50%), and 26 of 33 go the right way. This missed our marks. r²SCAN+rVV10's adsorption energies of water and ammonia, with no vibrations, against 6 from thermal desorption off single faces of TiO2 and MgO: 24% off on average (our mark is 25%), and 5 are too large in size; the changes between them are 40% off (mark 50%), and 6 of 6 go the right way. This met our marks. r²SCAN+rVV10's surface energies with water, against 7 measured on powders: 62% off on average (our mark is 25%), and 0 are too large in size; the changes between them are 92% off (mark 50%), and 13 of 17 go the right way. This missed our marks. A search with twice the effort, from another seed, found a lower form, by over 0.02 J/m², in 3 of 34 films with an ending or moved ions that keep their phase. The largest gain was 0.09 J/m², or 8% of their mean surface energy. The records give the forms so found, but a film with no such start may have missed as much."], "members": [{"member": "HfO2", "r²SCAN+rVV10": -9.8, "r²SCAN": -22.9, "PBEsol": -38.8, "LDA": -111.5, "one-shot HSE06": 10.3, "HSE06": 8.8}, {"member": "ZrO2", "r²SCAN+rVV10": -14.5, "r²SCAN": -26.0, "PBEsol": -38.2, "LDA": -108.4, "one-shot HSE06": 7.3, "HSE06": 5.9}, {"member": "Hf0.5Zr0.5O2", "r²SCAN+rVV10": -12.2, "r²SCAN": -24.7, "PBEsol": -38.7, "LDA": -109.8, "one-shot HSE06": 8.4, "HSE06": 6.9}], "agreement": {"margin": 3.0, "all methods": {"on_each_member's_sign": {"agree": 0, "disagree": 3}, "on_each_pair's_order": {"agree": 0, "disagree": 1, "too_close_to_tell": 2}}, "r²SCAN against r²SCAN+rVV10": {"on_each_member's_sign": {"agree": 3, "disagree": 0}, "on_each_pair's_order": {"agree": 1, "disagree": 0, "too_close_to_tell": 2}, "mean_difference": -12.4, "mean_absolute_difference_as_percent_of_the_mean_size": 101.6, "mean_absolute_difference_in_changes_between_members_as_percent_of_their_mean_size": 34.0}, "PBEsol against r²SCAN+rVV10": {"on_each_member's_sign": {"agree": 3, "disagree": 0}, "on_each_pair's_order": {"agree": 0, "disagree": 0, "too_close_to_tell": 3}, "mean_difference": -26.4, "mean_absolute_difference_as_percent_of_the_mean_size": 217.0, "mean_absolute_difference_in_changes_between_members_as_percent_of_their_mean_size": 112.8}, "LDA against r²SCAN+rVV10": {"on_each_member's_sign": {"agree": 3, "disagree": 0}, "on_each_pair's_order": {"agree": 0, "disagree": 1, "too_close_to_tell": 2}, "mean_difference": -97.7, "mean_absolute_difference_as_percent_of_the_mean_size": 803.3, "mean_absolute_difference_in_changes_between_members_as_percent_of_their_mean_size": 166.0}, "one-shot HSE06 against r²SCAN+rVV10": {"on_each_member's_sign": {"agree": 0, "disagree": 3}, "on_each_pair's_order": {"agree": 0, "disagree": 0, "too_close_to_tell": 3}, "mean_difference": 20.8, "mean_absolute_difference_as_percent_of_the_mean_size": 171.2, "mean_absolute_difference_in_changes_between_members_as_percent_of_their_mean_size": 36.2}, "HSE06 against r²SCAN+rVV10": {"on_each_member's_sign": {"agree": 0, "disagree": 3}, "on_each_pair's_order": {"agree": 0, "disagree": 0, "too_close_to_tell": 3}, "mean_difference": 19.4, "mean_absolute_difference_as_percent_of_the_mean_size": 159.2, "mean_absolute_difference_in_changes_between_members_as_percent_of_their_mean_size": 38.3}}}, {"quantity": "the film's gap, in eV", "methods_and_checks": ["Single points, in VASP unless another code is named, on r²SCAN+rVV10 structures that the learned potential PET-MAD searched, at 0 K with static nuclei. One-shot HSE06 is HSE06's energy and levels on r²SCAN+rVV10's orbitals, without self-consistency. The crystals' ionisation energies in HSE06, one-shot or self-consistent, against 9 from photoemission on oxides and GaN: 7% off on average (our mark is 10%), and 3 are too large in size; the changes between them are 71% off (mark 50%), and 24 of 27 go the right way. This missed our marks. A search with twice the effort, from another seed, found a lower form, by over 0.02 J/m², in 3 of 34 films with an ending or moved ions that keep their phase. The largest gain was 0.09 J/m², or 8% of their mean surface energy. The records give the forms so found, but a film with no such start may have missed as much. With hydrogen on the faces, the levels depend on which of several nearly tied arrangements is lowest. In 33 of our first 94 watered films with several forms, those within 0.1 eV of each other differed by over 0.5 eV in the vacuum's step, and by up to 1.9 eV, or 30% of an ionisation energy. One-shot gaps are wider than self-consistent ones by 10% in TiO2, 32% in CeO2, and within 5% of them in our other compounds that had both."], "members": [{"member": "HfO2", "r²SCAN+rVV10": 4.65, "one-shot HSE06": 5.86, "HSE06": 5.77}, {"member": "ZrO2", "r²SCAN+rVV10": 4.23, "one-shot HSE06": 5.41, "HSE06": 5.32}, {"member": "Hf0.5Zr0.5O2", "r²SCAN+rVV10": 4.36, "one-shot HSE06": 5.56, "HSE06": 5.47}], "agreement": {"margin": 0.05, "all methods": {"on_each_member's_sign": {"agree": 3, "disagree": 0}, "on_each_pair's_order": {"agree": 3, "disagree": 0}}, "one-shot HSE06 against r²SCAN+rVV10": {"on_each_member's_sign": {"agree": 3, "disagree": 0}, "on_each_pair's_order": {"agree": 3, "disagree": 0}, "mean_difference": 1.2, "mean_absolute_difference_as_percent_of_the_mean_size": 27.1, "mean_absolute_difference_in_changes_between_members_as_percent_of_their_mean_size": 7.1}, "HSE06 against r²SCAN+rVV10": {"on_each_member's_sign": {"agree": 3, "disagree": 0}, "on_each_pair's_order": {"agree": 3, "disagree": 0}, "mean_difference": 1.11, "mean_absolute_difference_as_percent_of_the_mean_size": 25.1, "mean_absolute_difference_in_changes_between_members_as_percent_of_their_mean_size": 7.1}}}, {"quantity": "the crystal's ionisation energy through the film's faces, as their mean, in eV", "methods_and_checks": ["Single points, in VASP unless another code is named, on r²SCAN+rVV10 structures that the learned potential PET-MAD searched, at 0 K with static nuclei. One-shot HSE06 is HSE06's energy and levels on r²SCAN+rVV10's orbitals, without self-consistency. The crystals' ionisation energies in HSE06, one-shot or self-consistent, against 9 from photoemission on oxides and GaN: 7% off on average (our mark is 10%), and 3 are too large in size; the changes between them are 71% off (mark 50%), and 24 of 27 go the right way. This missed our marks. A search with twice the effort, from another seed, found a lower form, by over 0.02 J/m², in 3 of 34 films with an ending or moved ions that keep their phase. The largest gain was 0.09 J/m², or 8% of their mean surface energy. The records give the forms so found, but a film with no such start may have missed as much. With hydrogen on the faces, the levels depend on which of several nearly tied arrangements is lowest. In 33 of our first 94 watered films with several forms, those within 0.1 eV of each other differed by over 0.5 eV in the vacuum's step, and by up to 1.9 eV, or 30% of an ionisation energy. One-shot gaps are wider than self-consistent ones by 10% in TiO2, 32% in CeO2, and within 5% of them in our other compounds that had both."], "members": [{"member": "HfO2", "r²SCAN+rVV10": 6.28, "one-shot HSE06": 7.02, "HSE06": 6.99}, {"member": "ZrO2", "r²SCAN+rVV10": 6.39, "one-shot HSE06": 7.12, "HSE06": 7.09}, {"member": "Hf0.5Zr0.5O2", "r²SCAN+rVV10": 6.33, "one-shot HSE06": 7.07, "HSE06": 7.03}], "agreement": {"margin": 0.05, "all methods": {"on_each_member's_sign": {"agree": 3, "disagree": 0}, "on_each_pair's_order": {"agree": 1, "disagree": 0, "too_close_to_tell": 2}}, "one-shot HSE06 against r²SCAN+rVV10": {"on_each_member's_sign": {"agree": 3, "disagree": 0}, "on_each_pair's_order": {"agree": 1, "disagree": 0, "too_close_to_tell": 2}, "mean_difference": 0.737, "mean_absolute_difference_as_percent_of_the_mean_size": 11.6, "mean_absolute_difference_in_changes_between_members_as_percent_of_their_mean_size": 9.1}, "HSE06 against r²SCAN+rVV10": {"on_each_member's_sign": {"agree": 3, "disagree": 0}, "on_each_pair's_order": {"agree": 2, "disagree": 0, "too_close_to_tell": 1}, "mean_difference": 0.703, "mean_absolute_difference_as_percent_of_the_mean_size": 11.1, "mean_absolute_difference_in_changes_between_members_as_percent_of_their_mean_size": 9.1}}}, {"quantity": "the energy of the change from the bare film, against free H2O at 0 K, in eV for each (H2O taken up)", "methods_and_checks": ["Single points, in VASP unless another code is named, on r²SCAN+rVV10 structures that the learned potential PET-MAD searched, at 0 K with static nuclei. One-shot HSE06 is HSE06's energy and levels on r²SCAN+rVV10's orbitals, without self-consistency. r²SCAN+rVV10's adsorption energies of water, with no vibrations, against 10 heats measured on oxides' powders: 39% off on average (our mark is 25%), and 10 are too large in size; the changes between them are 59% off (mark 50%), and 26 of 33 go the right way. This missed our marks. r²SCAN+rVV10's adsorption energies of water and ammonia, with no vibrations, against 6 from thermal desorption off single faces of TiO2 and MgO: 24% off on average (our mark is 25%), and 5 are too large in size; the changes between them are 40% off (mark 50%), and 6 of 6 go the right way. This met our marks. r²SCAN+rVV10's surface energies with water, against 7 measured on powders: 62% off on average (our mark is 25%), and 0 are too large in size; the changes between them are 92% off (mark 50%), and 13 of 17 go the right way. This missed our marks. A search with twice the effort, from another seed, found a lower form, by over 0.02 J/m², in 3 of 34 films with an ending or moved ions that keep their phase. The largest gain was 0.09 J/m², or 8% of their mean surface energy. The records give the forms so found, but a film with no such start may have missed as much."], "members": [{"member": "HfO2", "r²SCAN+rVV10": -1.702, "r²SCAN": -1.523, "PBEsol": -1.514, "LDA": -1.97, "one-shot HSE06": -1.299, "HSE06": -1.3}, {"member": "ZrO2", "r²SCAN+rVV10": -1.573, "r²SCAN": -1.401, "PBEsol": -1.411, "LDA": -1.866, "one-shot HSE06": -1.214, "HSE06": -1.219}, {"member": "Hf0.5Zr0.5O2", "r²SCAN+rVV10": -1.635, "r²SCAN": -1.461, "PBEsol": -1.461, "LDA": -1.912, "one-shot HSE06": -1.256, "HSE06": -1.259}], "agreement": {"margin": 0.03, "all methods": {"on_each_member's_sign": {"agree": 3, "disagree": 0}, "on_each_pair's_order": {"agree": 3, "disagree": 0}}, "r²SCAN against r²SCAN+rVV10": {"on_each_member's_sign": {"agree": 3, "disagree": 0}, "on_each_pair's_order": {"agree": 3, "disagree": 0}, "mean_difference": 0.175, "mean_absolute_difference_as_percent_of_the_mean_size": 10.7, "mean_absolute_difference_in_changes_between_members_as_percent_of_their_mean_size": 5.4}, "PBEsol against r²SCAN+rVV10": {"on_each_member's_sign": {"agree": 3, "disagree": 0}, "on_each_pair's_order": {"agree": 3, "disagree": 0}, "mean_difference": 0.175, "mean_absolute_difference_as_percent_of_the_mean_size": 10.7, "mean_absolute_difference_in_changes_between_members_as_percent_of_their_mean_size": 20.2}, "LDA against r²SCAN+rVV10": {"on_each_member's_sign": {"agree": 3, "disagree": 0}, "on_each_pair's_order": {"agree": 3, "disagree": 0}, "mean_difference": -0.279, "mean_absolute_difference_as_percent_of_the_mean_size": 17.1, "mean_absolute_difference_in_changes_between_members_as_percent_of_their_mean_size": 19.4}, "one-shot HSE06 against r²SCAN+rVV10": {"on_each_member's_sign": {"agree": 3, "disagree": 0}, "on_each_pair's_order": {"agree": 3, "disagree": 0}, "mean_difference": 0.38, "mean_absolute_difference_as_percent_of_the_mean_size": 23.2, "mean_absolute_difference_in_changes_between_members_as_percent_of_their_mean_size": 34.1}, "HSE06 against r²SCAN+rVV10": {"on_each_member's_sign": {"agree": 3, "disagree": 0}, "on_each_pair's_order": {"agree": 3, "disagree": 0}, "mean_difference": 0.377, "mean_absolute_difference_as_percent_of_the_mean_size": 23.1, "mean_absolute_difference_in_changes_between_members_as_percent_of_their_mean_size": 37.2}}}, {"quantity": "the mean surface stress, in N/m", "methods_and_checks": ["Single points, in VASP unless another code is named, on r²SCAN+rVV10 structures that the learned potential PET-MAD searched, at 0 K with static nuclei. One-shot HSE06 is HSE06's energy and levels on r²SCAN+rVV10's orbitals, without self-consistency. It hasn't been checked against measurements. A search with twice the effort, from another seed, found a lower form, by over 0.02 J/m², in 3 of 34 films with an ending or moved ions that keep their phase. The largest gain was 0.09 J/m², or 8% of their mean surface energy. The records give the forms so found, but a film with no such start may have missed as much."], "members": [{"member": "HfO2", "r²SCAN+rVV10": 0.73}, {"member": "ZrO2", "r²SCAN+rVV10": 0.62}, {"member": "Hf0.5Zr0.5O2", "r²SCAN+rVV10": 0.68}]}]}